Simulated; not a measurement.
{"formula": "CeMn(PO4)2", "space_group": "P-3m1", "property": "Bader charges", "method": {"name": "r²SCAN+U (U = 1 eV on Ce and 1.7 eV on Mn), with Bader's analysis of the density", "program": "our DFT code", "known_error": "In our tests on over 100 crystals, our DFT code's and VASP's mean charges of an element differed by 0.01 e in the median, and by about 0.3 e at most, in perchlorates, where our DFT code's match a calculation with all the electrons."}, "notes": ["A Bader charge is not an oxidation state: in a salt it's usually smaller, and in an alloy it also counts how the atoms share the space.", "Our own script averages the atoms' charges, and gives any maximum of the density on a bond between two like atoms of a non-metal or metalloid to those atoms.", "The remaining notes are on the crystal's structure and ground state.", "In our tests on oxides of divalent Mn or Ni, the gap in r²SCAN with a U was mostly too narrow, by up to 1.8 eV.", "r²SCAN+U can choose the wrong magnetic order, or give one to a crystal that really has none."], "caution": "The crystal's structure or ground state is in some doubt; see the notes after the results.", "values": {"mean_charges_e": {"Ce": 2.51, "Mn": 1.68, "P": 3.89, "O": -1.5}, "mean_basin_volumes_Å3": {"Ce": 15.9, "Mn": 10.4, "P": 2.7, "O": 14.9}}, "structure": {"cell": {"a": 5.126, "c": 6.787}, "sites": [["Ce", "1a", 0, 0, 0], ["Mn", "1b", 0, 0, 0.5], ["P", "2d", "1/3", "2/3", 0.2047], ["O", "2d", "1/3", "2/3", 0.9797], ["O", "6i", 0.1692, 0.8308, 0.2762]], "relaxed_in": "r²SCAN+U (U = 1 eV on Ce and 1.7 eV on Mn)", "starting_structure": "a calculated one from the Alexandria database"}, "ground_state": {"method": "r²SCAN+U", "program": "our DFT code", "energy_above_hull_meV_per_atom": 94, "magnetic_order": "ferromagnetic"}, "notes_on_the_results": {"notes": ["The basins leave out 2% of the cell, where the density is under 0.001 electrons per bohr³.", "The remaining notes are on the crystal's structure and ground state.", "Another structure of this formula, one from Alexandria in space group P-1, lies 33 meV per atom below the crystal."]}, "run_times": {"this_property": ["Our DFT code, r²SCAN+U single point with Bader charges (12 atoms, 8×8×8 k-mesh, spin-polarised): 27 s on 16 vCPUs (Intel Xeon)."]}}